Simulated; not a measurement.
{"series": "the step the O vacancy + H₂ → 2 H on its cations, at the O vacancy of amorphous HfO₂ in a stack of HfO₂/SiO₂ on Si(001), by its depth at interface 2, the first interface of SiO₂ with HfO₂", "what_changes": "its depth, and with it the local bonds and strain, which differ from site to site", "about": "These values are gathered from the members' own records, and the series may have further members that aren't given here. A pair of members is compared in the methods that have both. The methods disagree on it if two put it in opposite orders, each by more than any stated margin, and it's otherwise too close to tell if one is within that margin. Signs are counted likewise. A percentage is null where the mean size is within the margin. Agreement between methods doesn't show that they're right.", "quantities": [{"quantity": "the barrier from the start, in eV", "methods_and_checks": ["Plane-wave PAW DFT, with waves that fade out about a cutoff of 510 eV and end at 561, the one k-point (¼, ¼, ¼) and 0.01 eV of Gaussian smearing. A learned potential proposed each route, and r²SCAN and HSE06 each relaxed its ends and its elastic band, unless a member's note says otherwise. The other hybrids are single points on HSE06's path, and the other functionals on r²SCAN's. Each member has its own lowest route, so the partner atoms can differ, as well as what the series changes. A route has a start and an end. Each is this route's own local minimum, with the reactants or the products side by side, and their lowest form can lie well under it. A site alone was relaxed once from the clean stack's structure, with no search for lower forms. Against 10 measured activation energies of H₂'s reaction with dangling bonds and of the H's loss, with zero-point terms, HSE06 was 0.35 eV off on average (16% of their size). That missed our marks, but beat predicting no change between like cases. The others' mean misses were: HISS 0.36 eV (17%), r²SCAN 0.39 eV (18%). At the Si and Ge of a channel, its barriers counted from H₂ in the gas were on average 0.33 eV too low (21%), and its energies to free an H atom 0.48 eV too high (18%). Some of the measured barriers count from H₂ dissolved in the oxide, which could move that first error by 0.1 eV (6%) either way. Those are all in Si, SiGe, SiC or SiO₂, and no other material's, passivant's or step's energy was checked."], "members": [{"member": "at a depth of 0.1 Å (O249, which was bonded to two Hf and one Si)", "HSE06": 0.24, "HISS": 0.29, "r²SCAN": 0.16, "r²SCAN+rVV10": 0.16, "RPBE": 0.17}, {"member": "at a depth of 1.1 Å (O183, which was bonded to three Hf)", "note": "In HSE06 and r²SCAN the start reacted as it relaxed, so it was relaxed again with Hf285–H291, Hf260–H290 and Hf245–H290 held apart, at about a learned potential's distance. It is no minimum, and energies that count from it depend on that distance. In HSE06 and r²SCAN the start's H₂ is stretched, so it is bound to the site and not free. In HSE06 and r²SCAN the program warned that the band's barrier is doubtful. In HSE06 and r²SCAN no point of the path is higher than its start, which stands for the top.", "HSE06": 0.0, "HISS": 0.0, "r²SCAN": 0.0, "r²SCAN+rVV10": 0.0, "RPBE": 0.0}, {"member": "at a depth of 1.6 Å (O215, which was bonded to three Hf)", "note": "In HSE06 O273 has left its own site at the start, and lies 0.8 Å from the vacancy's. So the vacancy has moved, and the energies that use the start include that move. The two paths differ in whether Hf174–O263 changes, so some of the functionals' spread may come from that.", "HSE06": 0.46, "HISS": 0.52, "r²SCAN": 0.29, "r²SCAN+rVV10": 0.26, "RPBE": 0.16}, {"member": "at a depth of 4.5 Å (O270, which was bonded to three Hf)", "note": "The two paths differ in whether O173–Hf208 changes, so some of the functionals' spread may come from that.", "HSE06": 0.3, "HISS": 0.35, "r²SCAN": 0.27, "r²SCAN+rVV10": 0.27, "RPBE": 0.31}], "agreement": {"margin": 0.05, "all methods": {"on_each_member's_sign": {"agree": 3, "disagree": 0, "too_close_to_tell": 1}, "on_each_pair's_order": {"agree": 4, "disagree": 1, "too_close_to_tell": 1}}, "HISS against HSE06": {"on_each_member's_sign": {"agree": 3, "disagree": 0, "too_close_to_tell": 1}, "on_each_pair's_order": {"agree": 6, "disagree": 0}, "mean_difference": 0.04, "mean_absolute_difference_as_percent_of_the_mean_size": 16.0, "mean_absolute_difference_in_changes_between_members_as_percent_of_their_mean_size": 12.5}, "r²SCAN against HSE06": {"on_each_member's_sign": {"agree": 3, "disagree": 0, "too_close_to_tell": 1}, "on_each_pair's_order": {"agree": 5, "disagree": 0, "too_close_to_tell": 1}, "mean_difference": -0.07, "mean_absolute_difference_as_percent_of_the_mean_size": 28.0, "mean_absolute_difference_in_changes_between_members_as_percent_of_their_mean_size": 38.9}, "r²SCAN+rVV10 against HSE06": {"on_each_member's_sign": {"agree": 3, "disagree": 0, "too_close_to_tell": 1}, "on_each_pair's_order": {"agree": 5, "disagree": 0, "too_close_to_tell": 1}, "mean_difference": -0.0775, "mean_absolute_difference_as_percent_of_the_mean_size": 31.0, "mean_absolute_difference_in_changes_between_members_as_percent_of_their_mean_size": 45.1}, "RPBE against HSE06": {"on_each_member's_sign": {"agree": 3, "disagree": 0, "too_close_to_tell": 1}, "on_each_pair's_order": {"agree": 4, "disagree": 1, "too_close_to_tell": 1}, "mean_difference": -0.09, "mean_absolute_difference_as_percent_of_the_mean_size": 38.0, "mean_absolute_difference_in_changes_between_members_as_percent_of_their_mean_size": 69.4}}}, {"quantity": "the reverse barrier, in eV", "methods_and_checks": ["Plane-wave PAW DFT, with waves that fade out about a cutoff of 510 eV and end at 561, the one k-point (¼, ¼, ¼) and 0.01 eV of Gaussian smearing. A learned potential proposed each route, and r²SCAN and HSE06 each relaxed its ends and its elastic band, unless a member's note says otherwise. The other hybrids are single points on HSE06's path, and the other functionals on r²SCAN's. Each member has its own lowest route, so the partner atoms can differ, as well as what the series changes. A route has a start and an end. Each is this route's own local minimum, with the reactants or the products side by side, and their lowest form can lie well under it. A site alone was relaxed once from the clean stack's structure, with no search for lower forms. Against 10 measured activation energies of H₂'s reaction with dangling bonds and of the H's loss, with zero-point terms, HSE06 was 0.35 eV off on average (16% of their size). That missed our marks, but beat predicting no change between like cases. The others' mean misses were: HISS 0.36 eV (17%), r²SCAN 0.39 eV (18%). At the Si and Ge of a channel, its barriers counted from H₂ in the gas were on average 0.33 eV too low (21%), and its energies to free an H atom 0.48 eV too high (18%). Some of the measured barriers count from H₂ dissolved in the oxide, which could move that first error by 0.1 eV (6%) either way. Those are all in Si, SiGe, SiC or SiO₂, and no other material's, passivant's or step's energy was checked."], "members": [{"member": "at a depth of 0.1 Å (O249, which was bonded to two Hf and one Si)", "HSE06": 2.01, "HISS": 2.28, "r²SCAN": 1.88, "r²SCAN+rVV10": 1.85, "RPBE": 1.55}, {"member": "at a depth of 1.1 Å (O183, which was bonded to three Hf)", "note": "In HSE06 and r²SCAN the start reacted as it relaxed, so it was relaxed again with Hf285–H291, Hf260–H290 and Hf245–H290 held apart, at about a learned potential's distance. It is no minimum, and energies that count from it depend on that distance. In HSE06 and r²SCAN the start's H₂ is stretched, so it is bound to the site and not free. In HSE06 and r²SCAN the program warned that the band's barrier is doubtful. In HSE06 and r²SCAN no point of the path is higher than its start, which stands for the top.", "HSE06": 2.48, "HISS": 2.62, "r²SCAN": 2.48, "r²SCAN+rVV10": 2.49, "RPBE": 2.31}, {"member": "at a depth of 1.6 Å (O215, which was bonded to three Hf)", "note": "In HSE06 O273 has left its own site at the start, and lies 0.8 Å from the vacancy's. So the vacancy has moved, and the energies that use the start include that move. The two paths differ in whether Hf174–O263 changes, so some of the functionals' spread may come from that.", "HSE06": 3.0, "HISS": 3.2, "r²SCAN": 2.87, "r²SCAN+rVV10": 2.83, "RPBE": 2.68}, {"member": "at a depth of 4.5 Å (O270, which was bonded to three Hf)", "note": "The two paths differ in whether O173–Hf208 changes, so some of the functionals' spread may come from that.", "HSE06": 2.0, "HISS": 2.18, "r²SCAN": 1.93, "r²SCAN+rVV10": 1.92, "RPBE": 1.69}], "agreement": {"margin": 0.05, "all methods": {"on_each_member's_sign": {"agree": 4, "disagree": 0}, "on_each_pair's_order": {"agree": 5, "disagree": 1}}, "HISS against HSE06": {"on_each_member's_sign": {"agree": 4, "disagree": 0}, "on_each_pair's_order": {"agree": 5, "disagree": 0, "too_close_to_tell": 1}, "mean_difference": 0.198, "mean_absolute_difference_as_percent_of_the_mean_size": 8.3, "mean_absolute_difference_in_changes_between_members_as_percent_of_their_mean_size": 11.8}, "r²SCAN against HSE06": {"on_each_member's_sign": {"agree": 4, "disagree": 0}, "on_each_pair's_order": {"agree": 5, "disagree": 0, "too_close_to_tell": 1}, "mean_difference": -0.0825, "mean_absolute_difference_as_percent_of_the_mean_size": 3.5, "mean_absolute_difference_in_changes_between_members_as_percent_of_their_mean_size": 13.0}, "r²SCAN+rVV10 against HSE06": {"on_each_member's_sign": {"agree": 4, "disagree": 0}, "on_each_pair's_order": {"agree": 5, "disagree": 0, "too_close_to_tell": 1}, "mean_difference": -0.1, "mean_absolute_difference_as_percent_of_the_mean_size": 4.4, "mean_absolute_difference_in_changes_between_members_as_percent_of_their_mean_size": 17.9}, "RPBE against HSE06": {"on_each_member's_sign": {"agree": 4, "disagree": 0}, "on_each_pair's_order": {"agree": 5, "disagree": 0, "too_close_to_tell": 1}, "mean_difference": -0.315, "mean_absolute_difference_as_percent_of_the_mean_size": 13.3, "mean_absolute_difference_in_changes_between_members_as_percent_of_their_mean_size": 25.4}}}, {"quantity": "the reaction energy, in eV", "methods_and_checks": ["Plane-wave PAW DFT, with waves that fade out about a cutoff of 510 eV and end at 561, the one k-point (¼, ¼, ¼) and 0.01 eV of Gaussian smearing. A learned potential proposed each route, and r²SCAN and HSE06 each relaxed its ends and its elastic band, unless a member's note says otherwise. The other hybrids are single points on HSE06's path, and the other functionals on r²SCAN's. Each member has its own lowest route, so the partner atoms can differ, as well as what the series changes. A route has a start and an end. Each is this route's own local minimum, with the reactants or the products side by side, and their lowest form can lie well under it. A site alone was relaxed once from the clean stack's structure, with no search for lower forms. Against 10 measured activation energies of H₂'s reaction with dangling bonds and of the H's loss, with zero-point terms, HSE06 was 0.35 eV off on average (16% of their size). That missed our marks, but beat predicting no change between like cases. The others' mean misses were: HISS 0.36 eV (17%), r²SCAN 0.39 eV (18%). At the Si and Ge of a channel, its barriers counted from H₂ in the gas were on average 0.33 eV too low (21%), and its energies to free an H atom 0.48 eV too high (18%). Some of the measured barriers count from H₂ dissolved in the oxide, which could move that first error by 0.1 eV (6%) either way. Those are all in Si, SiGe, SiC or SiO₂, and no other material's, passivant's or step's energy was checked."], "members": [{"member": "at a depth of 0.1 Å (O249, which was bonded to two Hf and one Si)", "HSE06": -1.77, "HISS": -2.0, "r²SCAN": -1.72, "r²SCAN+rVV10": -1.69, "RPBE": -1.38}, {"member": "at a depth of 1.1 Å (O183, which was bonded to three Hf)", "note": "In HSE06 and r²SCAN the start reacted as it relaxed, so it was relaxed again with Hf285–H291, Hf260–H290 and Hf245–H290 held apart, at about a learned potential's distance. It is no minimum, and energies that count from it depend on that distance. In HSE06 and r²SCAN the start's H₂ is stretched, so it is bound to the site and not free. In HSE06 and r²SCAN the program warned that the band's barrier is doubtful. In HSE06 and r²SCAN no point of the path is higher than its start, which stands for the top.", "HSE06": -2.48, "HISS": -2.62, "r²SCAN": -2.48, "r²SCAN+rVV10": -2.49, "RPBE": -2.31}, {"member": "at a depth of 1.6 Å (O215, which was bonded to three Hf)", "note": "In HSE06 O273 has left its own site at the start, and lies 0.8 Å from the vacancy's. So the vacancy has moved, and the energies that use the start include that move. The two paths differ in whether Hf174–O263 changes, so some of the functionals' spread may come from that.", "HSE06": -2.53, "HISS": -2.68, "r²SCAN": -2.57, "r²SCAN+rVV10": -2.57, "RPBE": -2.52}, {"member": "at a depth of 4.5 Å (O270, which was bonded to three Hf)", "note": "The two paths differ in whether O173–Hf208 changes, so some of the functionals' spread may come from that.", "HSE06": -1.7, "HISS": -1.83, "r²SCAN": -1.66, "r²SCAN+rVV10": -1.65, "RPBE": -1.38}], "agreement": {"margin": 0.05, "all methods": {"on_each_member's_sign": {"agree": 4, "disagree": 0}, "on_each_pair's_order": {"agree": 4, "disagree": 0, "too_close_to_tell": 2}}, "HISS against HSE06": {"on_each_member's_sign": {"agree": 4, "disagree": 0}, "on_each_pair's_order": {"agree": 5, "disagree": 0, "too_close_to_tell": 1}, "mean_difference": -0.163, "mean_absolute_difference_as_percent_of_the_mean_size": 7.7, "mean_absolute_difference_in_changes_between_members_as_percent_of_their_mean_size": 9.7}, "r²SCAN against HSE06": {"on_each_member's_sign": {"agree": 4, "disagree": 0}, "on_each_pair's_order": {"agree": 5, "disagree": 0, "too_close_to_tell": 1}, "mean_difference": 0.0125, "mean_absolute_difference_as_percent_of_the_mean_size": 1.5, "mean_absolute_difference_in_changes_between_members_as_percent_of_their_mean_size": 9.7}, "r²SCAN+rVV10 against HSE06": {"on_each_member's_sign": {"agree": 4, "disagree": 0}, "on_each_pair's_order": {"agree": 4, "disagree": 0, "too_close_to_tell": 2}, "mean_difference": 0.02, "mean_absolute_difference_as_percent_of_the_mean_size": 2.1, "mean_absolute_difference_in_changes_between_members_as_percent_of_their_mean_size": 13.1}, "RPBE against HSE06": {"on_each_member's_sign": {"agree": 4, "disagree": 0}, "on_each_pair's_order": {"agree": 4, "disagree": 0, "too_close_to_tell": 2}, "mean_difference": 0.222, "mean_absolute_difference_as_percent_of_the_mean_size": 10.5, "mean_absolute_difference_in_changes_between_members_as_percent_of_their_mean_size": 40.3}}}, {"quantity": "the top's height over the separated reactants, with the site neutral, any molecule in the gas and any carrier at the band edge of Si, in eV", "methods_and_checks": ["Plane-wave PAW DFT, with waves that fade out about a cutoff of 510 eV and end at 561, the one k-point (¼, ¼, ¼) and 0.01 eV of Gaussian smearing. A learned potential proposed each route, and r²SCAN and HSE06 each relaxed its ends and its elastic band, unless a member's note says otherwise. The other hybrids are single points on HSE06's path, and the other functionals on r²SCAN's. Each member has its own lowest route, so the partner atoms can differ, as well as what the series changes. A route has a start and an end. Each is this route's own local minimum, with the reactants or the products side by side, and their lowest form can lie well under it. A site alone was relaxed once from the clean stack's structure, with no search for lower forms. Against 10 measured activation energies of H₂'s reaction with dangling bonds and of the H's loss, with zero-point terms, HSE06 was 0.35 eV off on average (16% of their size). That missed our marks, but beat predicting no change between like cases. The others' mean misses were: HISS 0.36 eV (17%), r²SCAN 0.39 eV (18%). At the Si and Ge of a channel, its barriers counted from H₂ in the gas were on average 0.33 eV too low (21%), and its energies to free an H atom 0.48 eV too high (18%). Some of the measured barriers count from H₂ dissolved in the oxide, which could move that first error by 0.1 eV (6%) either way. Those are all in Si, SiGe, SiC or SiO₂, and no other material's, passivant's or step's energy was checked."], "members": [{"member": "at a depth of 1.1 Å (O183, which was bonded to three Hf)", "note": "In HSE06 and r²SCAN the start reacted as it relaxed, so it was relaxed again with Hf285–H291, Hf260–H290 and Hf245–H290 held apart, at about a learned potential's distance. It is no minimum, and energies that count from it depend on that distance. In HSE06 and r²SCAN the start's H₂ is stretched, so it is bound to the site and not free. In HSE06 and r²SCAN the program warned that the band's barrier is doubtful. In HSE06 and r²SCAN no point of the path is higher than its start, which stands for the top.", "HSE06": 0.82, "HISS": 0.84, "r²SCAN": 0.7, "r²SCAN+rVV10": 0.63, "RPBE": 0.98}, {"member": "at a depth of 4.5 Å (O270, which was bonded to three Hf)", "note": "The two paths differ in whether O173–Hf208 changes, so some of the functionals' spread may come from that.", "HSE06": 0.29, "HISS": 0.3, "r²SCAN": 0.39, "r²SCAN+rVV10": 0.27, "RPBE": 0.86}], "agreement": {"margin": 0.05, "all methods": {"on_each_member's_sign": {"agree": 2, "disagree": 0}, "on_each_pair's_order": {"agree": 1, "disagree": 0}}, "HISS against HSE06": {"on_each_member's_sign": {"agree": 2, "disagree": 0}, "on_each_pair's_order": {"agree": 1, "disagree": 0}, "mean_difference": 0.015, "mean_absolute_difference_as_percent_of_the_mean_size": 2.7, "mean_absolute_difference_in_changes_between_members_as_percent_of_their_mean_size": 1.9}, "r²SCAN against HSE06": {"on_each_member's_sign": {"agree": 2, "disagree": 0}, "on_each_pair's_order": {"agree": 1, "disagree": 0}, "mean_difference": -0.01, "mean_absolute_difference_as_percent_of_the_mean_size": 19.8, "mean_absolute_difference_in_changes_between_members_as_percent_of_their_mean_size": 41.5}, "r²SCAN+rVV10 against HSE06": {"on_each_member's_sign": {"agree": 2, "disagree": 0}, "on_each_pair's_order": {"agree": 1, "disagree": 0}, "mean_difference": -0.105, "mean_absolute_difference_as_percent_of_the_mean_size": 18.9, "mean_absolute_difference_in_changes_between_members_as_percent_of_their_mean_size": 32.1}, "RPBE against HSE06": {"on_each_member's_sign": {"agree": 2, "disagree": 0}, "on_each_pair's_order": {"agree": 1, "disagree": 0}, "mean_difference": 0.365, "mean_absolute_difference_as_percent_of_the_mean_size": 65.8, "mean_absolute_difference_in_changes_between_members_as_percent_of_their_mean_size": 77.4}}}]}